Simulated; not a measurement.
{"formula": "KCuScS3", "space_group": "P2_1/m", "property": "band gap", "method": {"name": "HSE06, without phonons or spin–orbit coupling", "program": "dft", "known_error": "In our tests HSE06 closed several narrow gaps, of up to 0.3 eV, and an optical one of 0.75 eV. A zero can also be false where the real crystal has a lower symmetry."}, "notes": ["The calculation keeps the crystal's symmetry, so it could miss a gap that needs orbitals or charges to order, or atoms to pair."], "structure": {"cell": {"a": 8.507, "b": 3.749, "c": 9.1, "beta": 110.28}, "sites": [["K", "2e", 0.2085, 0.25, 0.2372], ["Cu", "2e", 0.0834, 0.25, 0.6031], ["Sc", "2e", 0.6709, 0.25, 0.1395], ["S", "2e", 0.1212, 0.25, 0.8623], ["S", "2e", 0.5313, 0.25, 0.8427], ["S", "2e", 0.8005, 0.25, 0.4584]], "relaxed_in": "r²SCAN", "starting_structure": "a calculated one from the Alexandria database"}, "values": {"band_gap_eV": 0.0}, "ground_state": {"method": "r²SCAN", "program": "dft", "energy_above_hull_meV_per_atom": 48, "band_gap_eV": 0.0, "magnetic_order": "none"}, "run_times": {"this_property": ["HSE06 single point with band energies (12 atoms, 70 k-points, bands at 9 k-points): 25 s on 16 vCPUs (AMD EPYC).", "HSE06 single point (12 atoms, 70 k-points): 39 s on 16 vCPUs (Intel Xeon).", "Together these used 17 vCPU-minutes."]}}